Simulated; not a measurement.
{"formula": "K6Te2Se", "space_group": "Immm", "property": "electric field gradients and quadrupole couplings", "method": {"name": "r²SCAN+rVV10", "program": "dft", "known_error": "In our tests on 74 crystals, 83 quadrupole couplings of various elements lay typically 10% from the measured ones, and within 25% four times in five, though small ones can be far off."}, "notes": ["The gradients are for atoms at rest. Vzz is the tensor's principal value of largest size. A coupling is the size of eQVzz/h, for the isotope's tabulated quadrupole moment Q (Stone, IAEA, INDC(NDS)-0833, 2021). A site's number counts its element's sites in the structure's order.", "Spin–orbit coupling is left out, which can move the gradients at and beside Te. In our tests it moved some heavy elements' by next to nothing, and Bi's in Bi₂Se₃ by over half.", "The remaining notes are on the crystal's structure and ground state.", "The gap in r²SCAN+rVV10 is typically 20 to 30% too narrow, by our tests.", "With spin–orbit coupling a gap in r²SCAN+rVV10 is usually too narrow, so it needn't be nearer the real one than the gap without."], "caution": "Some of these results are doubtful; see the notes after them.", "values": {"sites": {"K1": {"Vzz_1e21_V_per_m2": 0.26, "asymmetry": 0.81, "Vzz_axis": "along c", "isotope": "39K", "quadrupole_coupling_size_MHz": 0.376, "highest_NQR_line_MHz": 0.208}, "K2": {"Vzz_1e21_V_per_m2": -0.36, "asymmetry": 0.15, "Vzz_axis": "towards a neighbouring Se", "isotope": "39K", "quadrupole_coupling_size_MHz": 0.524, "highest_NQR_line_MHz": 0.263}, "Te": {"Vzz_1e21_V_per_m2": -0.98, "asymmetry": 0.39}, "Se": {"Vzz_1e21_V_per_m2": 1.38, "asymmetry": 0.05}}}, "structure": {"cell": {"a": 5.625, "b": 7.97, "c": 16.844}, "sites": [["K", "4g", 0, 0.2646, 0], ["K", "8l", 0, 0.2427, 0.3389], ["Te", "4i", 0, 0, 0.1654], ["Se", "2c", 0.5, 0.5, 0]], "relaxed_in": "r²SCAN+rVV10", "starting_structure": "a calculated one from the Alexandria database"}, "ground_state": {"method": "r²SCAN+rVV10", "program": "dft", "energy_above_hull_meV_per_atom": 6, "magnetic_order": "none"}, "notes_on_the_results": {"notes": ["Where the asymmetry is near 1, Vzz's sign and axis say little."]}, "run_times": {"this_property": ["r²SCAN+rVV10 single point with electric field gradients (9 atoms, 120 k-points): 39 s on 4 vCPUs (Intel Xeon)."]}}